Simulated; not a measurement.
{"formula": "HgCr2S4", "space_group": "Fd-3m", "property": "relaxed structure and ground state", "method": {"name": "HSEsol", "program": "dft", "in_general": "The crystal is relaxed with density functional theory in a plane-wave PAW code, using HSEsol, a hybrid of PBEsol with a quarter of exact exchange at short range, with spin. DFT starts from a learned potential's guess (PET-MAD or PET-OMat) where that lies near the starting structure, and from the starting structure too where the guess goes far. A few collinear magnetic orders are tried wherever a moment survives, and the relaxation keeps the starting symmetry unless such an order lowers it. All this is at 0 K, for perfectly ordered crystals, without zero-point energy, spin–orbit coupling, a Hubbard U or long-range dispersion forces. Here r²SCAN relaxes each crystal first and searches its magnetic orders. HSEsol then relaxes it again on a coarser k-mesh, and its energy is corrected to the usual mesh by the change that r²SCAN shows between the two. In HSE06, where we tested it, that leaves an error of about 2 meV per atom in an insulator, and up to 20 in a metal. Where both functionals give a crystal no moments and a gap of over 0.15 eV, and r²SCAN shows that the coarser mesh displaces its structure, that is corrected in the same way.", "caveats": ["HSEsol keeps HSE06's screening length, which HSE06's authors chose partly by its agreement with 13 solids' measured band gaps, and this crystal may have been among them."]}, "caution": "Some of these results are doubtful; see the notes after them.", "structure": {"origin_choice": 2, "cell": {"a": 10.181}, "sites": [["Hg", "8a", 0.125, 0.125, 0.125], ["Cr", "16d", 0.5, 0.5, 0.5], ["S", "32e", 0.2657, 0.2657, 0.2657]], "relaxed_in": "HSEsol", "starting_structure": "a calculated one from the Materials Project", "before_relaxation": {"space_group": "Fd-3m", "origin_choice": 2, "cell": {"a": 10.3}, "sites": [["Hg", "8a", 0.125, 0.125, 0.125], ["Cr", "16d", 0.5, 0.5, 0.5], ["S", "32e", 0.2659, 0.2659, 0.2659]]}}, "values": {"volume_Å3_per_atom": 18.84, "density_g_per_cm3": 5.45, "formation_energy_eV_per_atom": -0.898, "band_gap_eV": 0.86, "least_direct_gap_eV": 0.98, "magnetic_order": "ferromagnetic", "net_spin_moment_μB_per_formula_unit": 6.0, "largest_atomic_spin_moment_μB": 2.83}, "notes_on_the_results": {"notes": ["Relaxed HgCr₂S₄: space group Fd-3m, 14 atoms in the primitive cell, 18.84 Å³ per atom, 5.45 g/cm³", "Neighbours: Hg has 4 S at 2.48 Å [HgS₄ tetrahedron]. Cr has 6 S at 2.40 Å [CrS₆ octahedron, angles 82 to 98°]. S has 3 Cr at 2.40 Å and 1 Hg at 2.48 Å. The shortest Cr–Cr distance is 3.60 Å.", "Formation energy: −0.898 eV per atom, from solid Hg (space group R-3m), antiferromagnetic bcc Cr (space group Im-3m) and orthorhombic S₈ (space group Fddd).", "Magnetism: ferromagnetic, with a net moment of 6.00 μB per formula unit (μ₀M = 0.530 T). The moments within atomic spheres, whose radii are about 0.4 of each atom's shortest bond and so grow with it, are Cr 2.83, S −0.09 μB. r²SCAN searched the magnetic orders from six collinear starts, and its best with opposed spins was then relaxed in HSEsol too. In HSEsol that lies 13.9 meV per Cr above parallel spins. In r²SCAN itself, the best order with opposed spins lies 12.2 meV per Cr above parallel spins.", "r²SCAN had relaxed the crystal to 19.49 Å³ per atom.", "In our tests HSE06 gave gaps of over 1 eV to several magnetic chalcogenides of V to Ni that may really be metals. So this one's gap may be false too, and its energy and structure are less sure than usual.", "Band gap (HSEsol): 0.86 eV, from the top of the valence bands at Γ in the majority spin to the bottom of the conduction bands at Γ in the other. The least direct gap within one spin is 0.98 eV, at Γ. On this structure r²SCAN's gap is 0.33 eV, from a point near k = (0.28, 0.28, 0) to Γ, and its least direct gap within one spin is 0.40 eV. Here k is in the reciprocal axes of the conventional cell."], "on_the_method": {"caveats": ["In our tests HSE06 gave gaps of over 1 eV to several magnetic chalcogenides of V to Ni that may really be metals. So this one's gap may be false too, and its energy and structure are less sure than usual."]}}, "run_times": {"this_calculation": ["r²SCAN single point, 13 runs: from 4 s (14 atoms, 4×4×4 k-mesh, light settings) to 88 s (28 atoms, 108 k-points, spin-polarised) on 4 vCPUs, summing to 5.8 min.", "r²SCAN single point (28 atoms, 108 k-points, spin-polarised): 15 s on 16 vCPUs (AMD EPYC).", "r²SCAN relaxation, 2 runs (spin-polarised): 15 s (14 atoms, 4×4×4 k-mesh, 5 steps) and 29 s (28 atoms, 25 k-points, 4 steps) on 4 vCPUs.", "HSEsol single point, 2 runs (14 atoms, 4×4×4 k-mesh, spin-polarised): 61 s to 1.8 min each on 16 vCPUs (AMD EPYC).", "HSEsol single point, 2 runs (28 atoms, 32 k-points, spin-polarised): 4.2 to 5.9 min each on 32 vCPUs.", "PBEsol+U single point, 8 runs (spin-polarised): from 5 s to 13 s (both of those: 14 atoms, 2×2×2 k-mesh) on 4 vCPUs, summing to 80 s.", "HSEsol relaxation (14 atoms, 4×4×4 k-mesh, spin-polarised, 5 steps): 4.6 min on 16 vCPUs (AMD EPYC).", "HSEsol relaxation (28 atoms, 32 k-points, spin-polarised, 5 steps): 11 min on 32 vCPUs (AMD EPYC).", "r²SCAN single point with band energies (14 atoms, 6×6×6 k-mesh, bands at 33 k-points, spin-polarised): 13 s on 16 vCPUs (AMD EPYC).", "r²SCAN single point with band energies (14 atoms, 6×6×6 k-mesh, bands at 11 k-points, spin-polarised): 35 s on 4 vCPUs (Intel Xeon).", "HSEsol single point with band energies, 2 runs (14 atoms, 3×3×3 k-mesh, bands at 1 k-point, spin-polarised): 32 to 47 s each on 16 vCPUs (AMD EPYC).", "PBEsol+U search for the lowest filling of the orbitals (14 atoms, 2×2×2 k-mesh, spin-polarised, light settings): 7 s on 4 vCPUs (Intel Xeon).", "Together these used 14 vCPU-hours."]}}